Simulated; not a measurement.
{"material": "GaN with La on 8.33% of the cation sites, as a (0001) film at -1% biaxial strain", "wanted": "its permittivity, stiffness and piezoelectric constants", "series": ["GaN with 4 X on cation sites, in a cell of 48 formula units, as a film at -1% strain: the element X changes", "Wurtzites with 4 La on cation sites, in a cell of 48 formula units, as a film at -1% strain: the host changes", "GaN with 4 La on cation sites, in a cell of 48 formula units, as a film: the strain changes", "GaN with n La on cation sites, in a cell of 48 formula units, as a film at -1% strain: the number n changes"], "method": "Plane-wave PAW DFT in our DFT code, at 0 K, in a neutral periodic cell of 48 formula units, Ga44La4N48, with a smooth cutoff centred at 570 eV (510 in HSE06). Structures were searched with the learned potential PET-MAD, and relaxed on the forces of r²SCAN+rVV10. The cations are in one fixed quasi-random arrangement. The film is a bulk cell with no surfaces, whose plane is held at this strain from the same composition's stress-free wurtzite phase (positive is tensile). Its height is free. Values in r²SCAN, PBEsol and LDA are each relaxed again in that functional, on its own lattice. Gaps are between the last filled and the first empty level on four k-points that include Γ, after a search for lower electronic states, and HSE06's are on the r²SCAN+rVV10 structures. Optical permittivities and Born charges are by perturbation theory, on k-points that our DFT code refines. The ions' harmonic response, the stiffness and the Berry phases are by finite differences on a shifted 2×2×2 k-mesh.", "definitions": "Permittivities are relative and at fixed strain, stiffnesses are at fixed field, and piezoelectric constants are the proper ones. All are those of one domain, with no part from moving walls, hopping defects or a change of phase. Axis 3 is c, from a cation to the anion that it bonds along c, and the tensors are averaged about it. d33f = e33/C33 and e31f = e31 − e33·C13/C33 are a clamped film's, kt² = e33²/(e33² + ε₀·ε33·C33), and the sound speed is the longitudinal one at open circuit. Stiffnesses are the slopes of the stress in the strained state, and C13 is that of σ3. The effective polar frequency is that at which one vibration with all the Born charges' strength would give the ions' part of the permittivity. The shifts are means along axis 3, for a field or a strain along it, and linearity is tested only there. Coordinations are Hoppe's effective ones.", "known_errors": ["Mean errors of r²SCAN+rVV10 against measurements at room temperature, with marks that were set beforehand: undoped wurtzites' stiffness, 5% on 15 values (mark 10%); undoped wurtzites' piezoelectric constants, 17% on 6 values (mark 20%); undoped wurtzites' static permittivity, 8% on 5 values (mark 15%); d33 in wurtzite alloys other than AlScN, 57% on 4 values (mark 30%), which misses; their gain in d33, 37% on 6 changes with doping (mark 50%); wurtzites' optical permittivity, 12% on 11 values (mark 10%) and 37% on 5 changes with doping (mark 50%), which misses.", "For GaN alone, the sizes were off by these amounts: static permittivity +0 to +1% (2 values); stiffness −2 to +5% (5 values); optical permittivity +1% (1 value).", "Most alloys' measured values are films' or resonators', and laboratories differ by up to about half, so that error may not all be the method's. Strained films, GaN's piezoelectric constants and hosts other than AlN, GaN and ZnO weren't checked against measurements.", "Against denser k-meshes, in three alloys, the semilocal permittivities, stiffnesses and e33 moved by 0.2% at most, and the shears' e by under 2%.", "In 8 polar cells VASP, along our DFT code's patterns of shifts, differed on average by 12.6% in the ions' part of ε33, 1.2% in e33 and 0.3% in C33.", "In 12 nitride alloys, the standard deviation between two or three quasi-random arrangements was 0 to 8% in e33, 1 to 12% in d33f and 0 to 5% in ε33."], "phases": {"wurtzite": {"static_permittivity_33": {"r²SCAN+rVV10": 12.3, "r²SCAN": 12.42, "PBEsol": 13.07, "LDA": 12.58}, "static_permittivity_11": {"r²SCAN+rVV10": 10.88, "r²SCAN": 10.93, "PBEsol": 11.52, "LDA": 11.15}, "optical_permittivity_33": {"r²SCAN+rVV10": 5.97, "r²SCAN": 5.95, "PBEsol": 6.51, "LDA": 6.33}, "optical_permittivity_11": {"r²SCAN+rVV10": 5.76, "r²SCAN": 5.74, "PBEsol": 6.28, "LDA": 6.11}, "e33_C_per_m2": {"r²SCAN+rVV10": 0.79, "r²SCAN": 0.73, "PBEsol": 0.79, "LDA": 0.86}, "e31_C_per_m2": {"r²SCAN+rVV10": -0.57, "r²SCAN": -0.54, "PBEsol": -0.57, "LDA": -0.61}, "e15_C_per_m2": {"r²SCAN+rVV10": -0.44, "r²SCAN": -0.41, "PBEsol": -0.42, "LDA": -0.46}, "d33f_pm_per_V": {"r²SCAN+rVV10": 2.26, "r²SCAN": 2.11, "PBEsol": 2.41, "LDA": 2.45}, "e31f_C_per_m2": {"r²SCAN+rVV10": -0.82, "r²SCAN": -0.76, "PBEsol": -0.83, "LDA": -0.89}, "thickness_coupling_kt2_percent": {"r²SCAN+rVV10": 1.6, "r²SCAN": 1.4, "PBEsol": 1.6, "LDA": 1.9}, "C33_GPa": {"r²SCAN+rVV10": 351, "r²SCAN": 346, "PBEsol": 329, "LDA": 353}, "C11_GPa": {"r²SCAN+rVV10": 317, "r²SCAN": 315, "PBEsol": 300, "LDA": 318}, "C12_GPa": {"r²SCAN+rVV10": 145, "r²SCAN": 140, "PBEsol": 136, "LDA": 148}, "C13_GPa": {"r²SCAN+rVV10": 110, "r²SCAN": 106, "PBEsol": 105, "LDA": 114}, "C44_GPa": {"r²SCAN+rVV10": 77, "r²SCAN": 78, "PBEsol": 73, "LDA": 76}, "sound_speed_along_c_km_per_s": {"r²SCAN+rVV10": 7.53, "r²SCAN": 7.5, "PBEsol": 7.31, "LDA": 7.47}, "gap_eV": {"r²SCAN+rVV10": 1.92, "r²SCAN": 1.92, "PBEsol": 1.46, "LDA": 1.64, "HSE06": 2.84}, "lattice_constants_A": {"r²SCAN+rVV10": [3.216, 5.282], "r²SCAN": [3.224, 5.292], "PBEsol": [3.22, 5.287], "LDA": [3.19, 5.242]}, "what_explains_them_in_r²SCAN+rVV10": {"c_over_a": 1.642, "mean_u": 0.3758, "least_and_most_buckling_of_a_column_A": [0.46, 0.74], "volume_per_cation_site_A3": 23.65, "density_g_per_cm3": 6.283, "by_element": {"Ga": {"coordination": 4.0, "bond_A": 1.947, "bader_charge_e": 1.65, "born_charge_11_33_e": [2.65, 2.79], "shift_against_N_pm_per_MV_per_cm": 0.26, "shift_against_N_pm_per_percent_of_strain": 0.66}, "La": {"coordination": 4.0, "bond_A": 2.314, "bader_charge_e": 1.85, "born_charge_11_33_e": [3.91, 4.05], "shift_against_N_pm_per_MV_per_cm": 0.5, "shift_against_N_pm_per_percent_of_strain": 3.03}, "N": {"coordination": 3.8, "bond_A": 1.952, "bader_charge_e": -1.67, "born_charge_11_33_e": [-2.76, -2.9]}}, "mean_stress_in_the_plane_GPa": -3.8, "effective_polar_frequency_11_33_per_cm": [513, 484], "ions'_part_of_the_permittivity_33": {"linear": 6.33, "between fields of ±1 MV/cm": 6.34}, "with_the_ions_clamped": {"e33_C_per_m2": -0.97, "C33_GPa": 426}, "ions'_part_of_e33_C_per_m2": {"linear": 1.76, "between strains of ±0.5%": 1.76}}}}, "changes": {"from": "GaN with La on 8.33% of the cation sites, as a (0001) film at 0% biaxial strain", "the wurtzite phase's static permittivity along c": {"r²SCAN+rVV10": -0.13, "r²SCAN": -0.12, "PBEsol": -0.16, "LDA": -0.14, "methods_agree_on_the_sign": "yes"}, "the wurtzite phase's e33, in C/m²": {"r²SCAN+rVV10": -0.13, "r²SCAN": -0.13, "PBEsol": -0.14, "LDA": -0.13, "methods_agree_on_the_sign": "yes"}, "the wurtzite phase's d33 with its plane clamped, in pm/V": {"r²SCAN+rVV10": -0.47, "r²SCAN": -0.46, "PBEsol": -0.52, "LDA": -0.47, "methods_agree_on_the_sign": "yes"}, "the wurtzite phase's thickness coupling kt², in %": {"r²SCAN+rVV10": -0.6, "r²SCAN": -0.5, "PBEsol": -0.7, "LDA": -0.6, "methods_agree_on_the_sign": "yes"}, "the wurtzite phase's C33, in GPa": {"r²SCAN+rVV10": 14, "r²SCAN": 13, "PBEsol": 13, "LDA": 14, "methods_agree_on_the_sign": "yes"}}, "r²SCAN+rVV10_structure_of_the_wurtzite_phase": {"cell_A": [[9.648, 0.0, 0.0], [0.0, 11.14, 0.0], [0.0, 0.0, 10.563]], "fractional_positions": {"Ga": "0.9980 0.0033 0.0000; 0.1637 0.2512 0.9981; 0.0023 0.1679 0.2499; 0.1563 0.4156 0.2447; 0.9930 0.9992 0.4993; 0.1575 0.2524 0.4987; 0.9990 0.1672 0.7484; 0.1611 0.4185 0.7567; 0.9965 0.5013 0.9999; 0.1629 0.7498 0.0013; 0.0027 0.6682 0.2492; 0.1587 0.9163 0.2438; 0.9914 0.4979 0.5007; 0.1564 0.7553 0.4988; 0.0016 0.6642 0.7496; 0.1591 0.9144 0.7592; 0.3314 0.0007 0.0010; 0.5004 0.2457 0.0091; 0.3277 0.1744 0.2451; 0.5092 0.4062 0.2449; 0.5097 0.2437 0.4896; 0.3284 0.1580 0.7549; 0.3287 0.5039 0.0131; 0.4950 0.7533 0.9926; 0.3271 0.6819 0.2472; 0.5007 0.9228 0.2402; 0.5069 0.7547 0.5102; 0.3252 0.6723 0.7552; 0.5014 0.9164 0.7584; 0.6694 0.0016 0.9981; 0.8333 0.2493 0.9986; 0.6723 0.1625 0.2487; 0.8378 0.4091 0.2510; 0.6778 0.9947 0.4968; 0.8337 0.2479 0.4983; 0.6682 0.1547 0.7447; 0.8408 0.4147 0.7512; 0.6703 0.4974 0.0042; 0.8394 0.7544 0.9943; 0.8414 0.9222 0.2479; 0.6810 0.4967 0.5064; 0.8374 0.7504 0.5095; 0.6729 0.6700 0.7505; 0.8373 0.9174 0.7504", "La": "0.3379 0.0003 0.4965; 0.5020 0.4029 0.7580; 0.3308 0.5022 0.4810; 0.6644 0.6742 0.2542", "N": "0.0011 0.0073 0.1839; 0.1629 0.2529 0.1815; 0.9978 0.1626 0.4374; 0.1319 0.4056 0.4246; 0.0006 0.0021 0.6869; 0.1675 0.2508 0.6885; 0.9992 0.1678 0.9342; 0.1646 0.4182 0.9439; 0.9950 0.5030 0.1847; 0.1616 0.7509 0.1845; 0.9968 0.6624 0.4379; 0.1379 0.9101 0.4251; 0.0007 0.4985 0.6874; 0.1615 0.7538 0.6868; 0.0007 0.6653 0.9344; 0.1625 0.9165 0.9448; 0.3283 0.0055 0.1932; 0.5027 0.2404 0.1905; 0.3296 0.2001 0.4244; 0.5350 0.4046 0.4320; 0.3277 0.9914 0.7172; 0.4965 0.2095 0.6691; 0.3327 0.1695 0.9410; 0.4950 0.4168 0.9749; 0.3329 0.5039 0.2058; 0.4733 0.7672 0.1698; 0.3343 0.7068 0.4302; 0.5346 0.9035 0.4207; 0.3128 0.5115 0.7009; 0.4980 0.7506 0.6969; 0.3288 0.6676 0.9406; 0.5019 0.9211 0.9413; 0.6719 0.9995 0.1827; 0.8368 0.2457 0.1855; 0.6744 0.1582 0.4336; 0.8352 0.4120 0.4366; 0.6695 0.9905 0.6850; 0.8305 0.2483 0.6861; 0.6654 0.1685 0.9335; 0.8337 0.4146 0.9362; 0.6744 0.4781 0.1830; 0.8601 0.7656 0.1751; 0.6695 0.6641 0.4726; 0.8368 0.9112 0.4355; 0.6912 0.5086 0.6883; 0.8400 0.7532 0.6941; 0.6674 0.6672 0.9427; 0.8343 0.9205 0.9345"}}, "run_times": ["one phase's search with PET-MAD, and its r²SCAN+rVV10 relaxations in our DFT code (96 atoms): 190 s on 4 vCPUs (AMD EPYC).", "one phase's search with PET-MAD, and its r²SCAN+rVV10 relaxations in our DFT code (96 atoms): 157 s on 8 vCPUs (AMD EPYC).", "one phase's r²SCAN+rVV10 relaxations in our DFT code as a clamped film, with starts and steps from PET-MAD (96 atoms): 152 s on 8 vCPUs (AMD EPYC).", "r²SCAN+rVV10 relaxations and responses to fields and strains, for 1 phase, in our DFT code (96 atoms): 134 s on one H200.", "the phases relaxed again in r²SCAN, in our DFT code, with steps from PET-MAD (96 atoms): 127 s on 8 vCPUs (AMD EPYC).", "r²SCAN relaxations and responses to fields and strains, for 1 phase, in our DFT code (96 atoms): 75 s on one H200.", "the phases relaxed again in PBEsol, in our DFT code, with steps from PET-MAD (96 atoms): 133 s on 8 vCPUs (AMD EPYC).", "PBEsol relaxations and responses to fields and strains, for 1 phase, in our DFT code (96 atoms): 68 s on one H200.", "the phases relaxed again in LDA, in our DFT code, with steps from PET-MAD (96 atoms): 97 s on 8 vCPUs (AMD EPYC).", "LDA relaxations and responses to fields and strains, for 1 phase, in our DFT code (96 atoms): 73 s on one H200.", "HSE06 single points in our DFT code, with a search for lower electronic states (96 atoms): 11 s on one H200."]}